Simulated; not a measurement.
{"formula": "Ti5B2As", "space_group": "I4/mcm", "property": "orbital make-up of the electronic states", "method": {"name": "r²SCAN, with Löwdin's projections of the states", "program": "our DFT code", "known_error": "In our tests on 61 crystals, our DFT code and VASP agreed within 0.05 eV on a centre and 1 point on a share nine times in ten, but another choice of orbitals often changes a share by 10 to 60% of itself, and typically moves a centre by 0.1 eV, or by 0.3 for an early metal's d and 0.7 for a metal's p."}, "notes": ["Our DFT code projects the states on free atoms' orbitals, made orthogonal by Löwdin's method, and our own script averages over energy, so counts and shares are approximate.", "A shell's centre is the mean energy of the middle 80% of its filled states, over all its element's atoms, and its marks are the means around their 10% and 90% points. Its count includes its share of the bonds, so a formally empty shell has one too.", "Energies are from the Fermi level, and states are counted down to −17 eV. A shell may have gaps between its marks, so its centre is a mean and needn't be a level. Weight in a distant band can pull a mark far out, and the centre too.", "Densities of states are of both spins, and are converged to about 5%, except beside narrow peaks and in dips. Those at the Fermi level are averaged over about 0.1 eV, so beside a steep edge they take in its tail.", "The rest of the states lies in shells that aren't named, such as most elements' outer s, or in no orbital, as between the atoms. Most metals' empty p shells aren't projected on, so their neighbours' counts and shares take in part of that weight.", "The remaining notes are on the crystal's structure and ground state.", "r²SCAN can give a metal moments that are too large, or that the real one lacks, and can choose the wrong order."], "caution": "The crystal's structure or ground state is in some doubt; see the notes after the results.", "structure": {"cell": {"a": 6.092, "c": 11.578}, "sites": [["Ti", "4c", 0, 0, 0], ["Ti", "16l", 0.172, 0.672, 0.1336], ["B", "8h", 0.3902, 0.8902, 0], ["As", "4a", 0, 0, 0.25]], "relaxed_in": "r²SCAN", "starting_structure": "a calculated one from the Alexandria database"}, "values": {"filled_shells": {"Ti 3d": {"electrons_per_atom": 2.9, "centre_eV": -1.64, "lower_mark_eV": -5.0, "upper_mark_eV": -0.2}, "B 2p": {"electrons_per_atom": 2.8, "centre_eV": -2.88, "lower_mark_eV": -6.0, "upper_mark_eV": -1.3}, "As 4s": {"electrons_per_atom": 1.5, "centre_eV": -12.18, "lower_mark_eV": -12.5, "upper_mark_eV": -10.1}, "As 4p": {"electrons_per_atom": 3.9, "centre_eV": -4.24, "lower_mark_eV": -5.5, "upper_mark_eV": -2.6}}, "states_at_the_fermi_level_per_eV_per_atom": 0.86, "mean_states_per_eV_per_atom_in_ranges_from_the_fermi_level": {"−1.5 to 0 eV": 0.77, "−0.3 to 0 eV": 0.84, "0 to 0.3 eV": 0.9, "0 to 1.5 eV": 0.58}, "shares_at_the_fermi_level_percent": {"Ti 3d": 89, "B 2p": 3, "As 4p": 1, "the rest": 6}, "states_at_the_fermi_level_per_eV_per_atom_of_its_element": {"Ti 3d": 1.22, "B 2p": 0.12, "As 4s": 0.011, "As 4p": 0.058}}, "ground_state": {"method": "r²SCAN", "program": "our DFT code", "energy_above_hull_meV_per_atom": 57, "magnetic_order": "ferromagnetic", "kind_of_order_is_decided_in_this_method": false}, "notes_on_the_results": {"notes": ["Within 1.5 eV of the Fermi level the density of states, per eV and atom and averaged over about 0.1 eV, is highest (1.05) at −0.90 eV. It stays above half of that from −1.18 to +0.47 eV. Within 1.5 eV of the Fermi level it is lowest (0.36) at −1.35 eV.", "The remaining notes are on the crystal's structure and ground state.", "The magnetic order is undecided, since the lowest states are too close to rank with confidence."]}, "run_times": {"this_property": ["Our DFT code, r²SCAN single point with density of states (16 atoms, 7×7×7 k-mesh, 12×12×12 k-mesh for the density of states, spin-polarised): 40 s on 16 vCPUs (AMD EPYC)."]}}